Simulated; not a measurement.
{"formula": "PbInO(AsO4)", "space_group": "C2/c", "property": "spin–orbit splittings at the band edges", "method": {"name": "r²SCAN with spin–orbit coupling", "program": "dft", "known_error": "In our tests on 11 semiconductors with no atom heavier than tellurium, r²SCAN's split-off energies were typically 5% under the measured ones (in Carrier and Wei, arXiv:cond-mat/0403409), while its gaps are usually too narrow, and its spin splittings have had only one test against measurement (Sakano et al., arXiv:1205.3005)."}, "notes": ["The bands, and so the gap, were made self-consistent with spin–orbit coupling, with no atom moved.", "The crystal has an inversion, which with time reversal keeps every level twofold, so no band's spins are split.", "Coordinates of k are in the reciprocal axes of the conventional cell.", "The remaining notes are on the crystal's structure and ground state.", "The gap in r²SCAN is typically 20 to 30% too narrow, by our tests.", "With spin–orbit coupling a gap in r²SCAN is usually too narrow, so it needn't be nearer the real one than the gap without."], "structure": {"cell": {"a": 7.079, "b": 9.679, "c": 7.335, "beta": 113.72}, "sites": [["Pb", "4e", 0, 0.3172, 0.25], ["In", "4a", 0, 0, 0], ["As", "4e", 0, 0.6816, 0.25], ["O", "4e", 0, 0.0855, 0.25], ["O", "8f", 0.106, 0.2159, 0.6247], ["O", "8f", 0.1781, 0.4171, 0.9243]], "relaxed_in": "r²SCAN", "starting_structure": "a calculated one from the Alexandria database"}, "values": {"r²SCAN_gap_without_the_coupling_eV": 3.88, "r²SCAN_gap_with_the_coupling_eV": 3.73, "valence_top_at": "near k = (0.28, 0, −0.29)", "conduction_bottom_at": "near k = (0.33, 0.31, −0.23)", "valence_spin_splitting_meV": 0, "valence_spin_splitting_coefficient_α_eV_Å": 0, "conduction_spin_splitting_meV": 0, "conduction_spin_splitting_coefficient_α_eV_Å": 0}, "ground_state": {"method": "r²SCAN", "program": "dft", "energy_above_hull_meV_per_atom": 2, "magnetic_order": "none"}, "notes_on_the_results": {"notes": ["Without the coupling, neither edge is a threefold level that lies clear of the other bands, so no split-off energy is given."]}, "run_times": {"this_property": ["r²SCAN+SOC single point with band energies (16 atoms, 45 k-points, with a search for the band edges over many further k-points): 32 s on 16 vCPUs (Intel Xeon)."]}}